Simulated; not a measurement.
{"material": "amorphous Al₀.₈Si₀.₂O₁.₆ on InGaAs₂", "family": "amorphous insulators on silicon, germanium and other cubic channels", "design": {"channel": "InGaAs2", "host": "Al", "guest": "Si", "share": 0.2, "nitrogen": 0}, "what": "one cell of amorphous Al₀.₈Si₀.₂O₁.₆", "formula": "Al36O72Si9", "method": "Quenched from the melt with the learned potential PET-MAD, which also gave the vibrations, and relaxed with its cell in r²SCAN (our DFT code). The gap with vibrations is from one snapshot, so its difference from the gap at rest is noisy. A gap is at Γ. It passes over one filled level for every 20 anions, and up to as many empty ones that are spread over fewer than ten atoms. Our DFT code is version 0.2.0, and VASP is version 6.6.1, in our patched build r10. PET-MAD gives forces in two ways, as the gradient of its energy and by a quicker direct prediction, which needn't agree with it. This cell was quenched with the gradient, and the glasses in the method's own check against measurements with the direct forces. The optical permittivity is from r²SCAN in VASP.", "check_against_measurements": {"summary": "This method failed its check, against internal photoemission from one group on 12 channels and photoemission from seven groups on silicon. Between channels, a change in the insulator's conduction edge over the channel's valence edge was 0.68 eV off (root mean square), where 0.5 was allowed and predicting no change gives 0.70. A change of insulator was 0.69 eV off for electrons, against 0.64, and 0.87 for holes, against 0.92. Without silica, both were about twice as far off as predicting no change. Against internal photoemission, the conduction edges of insulators other than silica lay 0.5 eV too low on silicon, on average, and 0.5 eV too high on germanium. Barriers for holes were 0.7 eV too high on average, and Al₂O₃'s and HfO₂'s on silicon 0.9 to 2.3 eV too high. Nine of the alloy channels weren't compared, SiGe among them. The channel's gap, which the barrier for electrons subtracts, is unchecked, as are the density, the permittivity and the bonds.", "properties": {}}, "caveats": ["By our own rule, a cell is partly crystallised if its cations' strongest Bragg peak is over half a perfect crystal's. Glassy ones have 0.15 to 0.4 of it, and some lie between.", "The hybrid's gaps of these glasses can miss those of real films by about 2 eV either way. Silica's is 9.9 eV against a measured 8.9 (Afanas'ev and Stesmans, 2000)."], "quench_ps": 13.8, "partly_crystallised": false, "density_g_cm3": 2.866, "optical_permittivity_zz": 2.616, "gap_ev": {"r2scan": 4.563, "hse06": 5.69, "dielectric_dependent_pbe0": 7.797, "dielectric_dependent_pbe0_with_vibrations": 7.657}, "cations": {"Al": {"anions_around": 4.5, "median_bond_angstrom": 1.807}, "Si": {"anions_around": 4.0, "median_bond_angstrom": 1.61}}, "largest_force_left_ev_angstrom": 0.017, "structure_from_learned_potential": {"lattice_angstrom": [[11.148, 0.0, 0.0], [0.0, 11.148, 0.0], [0.0, 0.0, 11.148]], "sites_fractional": [["Al", 0.983, 0.1933, 0.5941], ["O", 0.7993, 0.8132, 0.3622], ["Al", 0.3883, 0.2773, 0.2128], ["O", 0.7412, 0.4033, 0.5627], ["O", 0.859, 0.4343, 0.3148], ["O", 0.5226, 0.5206, 0.9535], ["O", 0.2369, 0.2459, 0.2239], ["Al", 0.4968, 0.1583, 0.6792], ["O", 0.9744, 0.4703, 0.5361], ["Al", 0.1493, 0.6711, 0.9914], ["O", 0.1175, 0.111, 0.6079], ["O", 0.4724, 0.1395, 0.1974], ["O", 0.7091, 0.8692, 0.6095], ["O", 0.0457, 0.887, 0.7053], ["Al", 0.4089, 0.9888, 0.1723], ["O", 0.6516, 0.0251, 0.0181], ["O", 0.6322, 0.119, 0.6005], ["O", 0.1048, 0.947, 0.9284], ["O", 0.4727, 0.8806, 0.6639], ["O", 0.0185, 0.9053, 0.4319], ["O", 0.9136, 0.1338, 0.2762], ["O", 0.2203, 0.5406, 0.4627], ["O", 0.3855, 0.3966, 0.3131], ["O", 0.9785, 0.0043, 0.0844], ["O", 0.6061, 0.5406, 0.7325], ["Al", 0.2019, 0.5947, 0.7672], ["Si", 0.8728, 0.2606, 0.8288], ["O", 0.5961, 0.7817, 0.8808], ["Al", 0.6042, 0.8673, 0.7385], ["Al", 0.5712, 0.3853, 0.0253], ["Si", 0.3409, 0.5882, 0.5255], ["O", 0.2078, 0.1667, 0.8876], ["Al", 0.2172, 0.3285, 0.8341], ["O", 0.0559, 0.1986, 0.0924], ["O", 0.9557, 0.7948, 0.1814], ["O", 0.115, 0.4564, 0.7962], ["Al", 0.9943, 0.5294, 0.2463], ["Al", 0.7196, 0.4104, 0.2491], ["O", 0.993, 0.6346, 0.3703], ["O", 0.372, 0.392, 0.8305], ["O", 0.158, 0.7786, 0.317], ["Al", 0.0454, 0.8622, 0.0629], ["Al", 0.88, 0.371, 0.4577], ["O", 0.8981, 0.0592, 0.6002], ["Al", 0.6202, 0.869, 0.0231], ["O", 0.6987, 0.0346, 0.2711], ["O", 0.1293, 0.0387, 0.269], ["O", 0.2124, 0.3759, 0.9959], ["Al", 0.0746, 0.5862, 0.4994], ["O", 0.271, 0.9514, 0.7766], ["Al", 0.3553, 0.4625, 0.9743], ["O", 0.3605, 0.6892, 0.2311], ["O", 0.6074, 0.4815, 0.327], ["Al", 0.0686, 0.1034, 0.9544], ["Al", 0.4251, 0.7831, 0.3428], ["Al", 0.1482, 0.2916, 0.3596], ["Al", 0.8637, 0.7092, 0.0696], ["Al", 0.6497, 0.2702, 0.5458], ["Al", 0.052, 0.9618, 0.5724], ["O", 0.3811, 0.7169, 0.48], ["O", 0.7009, 0.4382, 0.0962], ["Al", 0.9892, 0.4826, 0.6964], ["Al", 0.6199, 0.137, 0.1331], ["Al", 0.3324, 0.062, 0.8902], ["O", 0.8816, 0.3704, 0.9226], ["O", 0.5807, 0.8059, 0.3728], ["O", 0.4281, 0.3673, 0.0861], ["O", 0.5306, 0.3113, 0.664], ["O", 0.3477, 0.9254, 0.308], ["O", 0.9529, 0.1482, 0.8657], ["O", 0.3626, 0.1027, 0.6136], ["O", 0.6864, 0.9924, 0.7921], ["O", 0.7333, 0.7996, 0.1113], ["O", 0.4544, 0.4887, 0.519], ["O", 0.4781, 0.1116, 0.829], ["O", 0.9956, 0.7323, 0.9764], ["O", 0.012, 0.2666, 0.4548], ["Al", 0.338, 0.9403, 0.6288], ["O", 0.7805, 0.2232, 0.4432], ["Si", 0.2206, 0.7099, 0.207], ["Si", 0.0214, 0.0905, 0.1917], ["Si", 0.4993, 0.4139, 0.3954], ["O", 0.2211, 0.927, 0.5255], ["O", 0.6107, 0.2359, 0.0019], ["Si", 0.2431, 0.1886, 0.5867], ["Si", 0.7769, 0.1518, 0.3148], ["O", 0.8434, 0.5386, 0.7275], ["O", 0.1385, 0.598, 0.154], ["O", 0.3375, 0.5733, 0.6762], ["O", 0.0803, 0.3945, 0.253], ["O", 0.2539, 0.2302, 0.4523], ["O", 0.9043, 0.5581, 0.119], ["O", 0.708, 0.2466, 0.2243], ["O", 0.7131, 0.6352, 0.543], ["O", 0.5352, 0.8876, 0.1591], ["Al", 0.96, 0.7914, 0.3385], ["Al", 0.1468, 0.3247, 0.1235], ["O", 0.7382, 0.2166, 0.8022], ["O", 0.1756, 0.7412, 0.836], ["Si", 0.1437, 0.8782, 0.8064], ["O", 0.1952, 0.7976, 0.0869], ["Al", 0.6984, 0.7748, 0.4805], ["O", 0.5465, 0.2832, 0.4314], ["Al", 0.6386, 0.1203, 0.8867], ["Al", 0.1893, 0.9255, 0.367], ["Al", 0.4569, 0.4484, 0.7028], ["Al", 0.8228, 0.4837, 0.0062], ["O", 0.3532, 0.0037, 0.0294], ["O", 0.087, 0.6207, 0.6522], ["O", 0.2355, 0.2948, 0.6787], ["O", 0.7651, 0.6198, 0.9509], ["Al", 0.68, 0.8672, 0.257], ["Si", 0.7302, 0.5323, 0.6399], ["O", 0.2697, 0.587, 0.9323], ["Al", 0.6227, 0.6191, 0.8815], ["Al", 0.752, 0.0217, 0.6477], ["O", 0.9379, 0.3054, 0.6992]]}, "structure_after_r2scan": {"lattice_angstrom": [[10.921, 0.031, 0.119], [0.031, 11.254, -0.082], [0.119, -0.082, 11.204]], "sites_fractional": [["Al", 0.9816, 0.1949, 0.5881], ["O", 0.8019, 0.8143, 0.3632], ["Al", 0.387, 0.2738, 0.2111], ["O", 0.7371, 0.4065, 0.5599], ["O", 0.8599, 0.435, 0.3144], ["O", 0.5234, 0.5175, 0.9564], ["O", 0.2334, 0.2388, 0.2227], ["Al", 0.4968, 0.1619, 0.6827], ["O", 0.9714, 0.4721, 0.5369], ["Al", 0.1513, 0.6748, 0.992], ["O", 0.1179, 0.1133, 0.6068], ["O", 0.4728, 0.1378, 0.199], ["O", 0.7125, 0.8699, 0.6082], ["O", 0.0456, 0.8896, 0.7075], ["Al", 0.4063, 0.9892, 0.1731], ["O", 0.6561, 0.0241, 0.0168], ["O", 0.633, 0.1215, 0.5993], ["O", 0.1051, 0.9482, 0.9308], ["O", 0.4742, 0.8746, 0.6657], ["O", 0.0206, 0.9099, 0.4333], ["O", 0.9207, 0.1333, 0.2828], ["O", 0.2191, 0.5373, 0.4638], ["O", 0.3767, 0.3897, 0.3162], ["O", 0.9665, 0.0035, 0.0838], ["O", 0.6002, 0.542, 0.733], ["Al", 0.1988, 0.5948, 0.768], ["Si", 0.8696, 0.2623, 0.8263], ["O", 0.5999, 0.7816, 0.8823], ["Al", 0.6071, 0.8653, 0.7401], ["Al", 0.5715, 0.383, 0.0261], ["Si", 0.3408, 0.5865, 0.5257], ["O", 0.205, 0.1675, 0.8863], ["Al", 0.2149, 0.3282, 0.8331], ["O", 0.0537, 0.194, 0.0918], ["O", 0.9595, 0.7946, 0.184], ["O", 0.1125, 0.4559, 0.7938], ["Al", 0.9973, 0.5318, 0.2468], ["Al", 0.7212, 0.4072, 0.247], ["O", 0.9921, 0.6355, 0.373], ["O", 0.371, 0.392, 0.8313], ["O", 0.1577, 0.7779, 0.319], ["Al", 0.0458, 0.8657, 0.0661], ["Al", 0.8801, 0.3733, 0.4558], ["O", 0.899, 0.0604, 0.5986], ["Al", 0.6242, 0.8697, 0.0246], ["O", 0.7017, 0.0348, 0.2723], ["O", 0.132, 0.0217, 0.2529], ["O", 0.2064, 0.3751, 0.9957], ["Al", 0.0715, 0.5871, 0.5016], ["O", 0.2721, 0.9541, 0.7766], ["Al", 0.3519, 0.461, 0.9751], ["O", 0.3646, 0.69, 0.2303], ["O", 0.6013, 0.4785, 0.3193], ["Al", 0.0632, 0.1036, 0.9518], ["Al", 0.4242, 0.7824, 0.3442], ["Al", 0.157, 0.3001, 0.3612], ["Al", 0.866, 0.7086, 0.0734], ["Al", 0.6476, 0.2716, 0.5439], ["Al", 0.0529, 0.9644, 0.5756], ["O", 0.3792, 0.7139, 0.4796], ["O", 0.7034, 0.4331, 0.0958], ["Al", 0.9863, 0.4822, 0.6961], ["Al", 0.624, 0.1349, 0.1338], ["Al", 0.3305, 0.0627, 0.8921], ["O", 0.8824, 0.3728, 0.9186], ["O", 0.5804, 0.8077, 0.3739], ["O", 0.424, 0.3667, 0.0873], ["O", 0.527, 0.3123, 0.6605], ["O", 0.3481, 0.9239, 0.3091], ["O", 0.9476, 0.1493, 0.8645], ["O", 0.3665, 0.1009, 0.6129], ["O", 0.6853, 0.9939, 0.79], ["O", 0.7363, 0.8011, 0.1132], ["O", 0.4545, 0.4867, 0.5163], ["O", 0.4766, 0.1152, 0.8307], ["O", 0.997, 0.7357, 0.9778], ["O", 0.0162, 0.2719, 0.4538], ["Al", 0.3415, 0.9408, 0.6284], ["O", 0.7827, 0.2252, 0.444], ["Si", 0.2227, 0.7118, 0.206], ["Si", 0.0215, 0.0853, 0.1887], ["Si", 0.4957, 0.4102, 0.3926], ["O", 0.2238, 0.9273, 0.5259], ["O", 0.6103, 0.2331, 0.0066], ["Si", 0.2467, 0.1877, 0.5849], ["Si", 0.7791, 0.1517, 0.3165], ["O", 0.8377, 0.5397, 0.7274], ["O", 0.1403, 0.6016, 0.1537], ["O", 0.3361, 0.5714, 0.6754], ["O", 0.087, 0.399, 0.2535], ["O", 0.2578, 0.2259, 0.4505], ["O", 0.9059, 0.5591, 0.1208], ["O", 0.7136, 0.2441, 0.2241], ["O", 0.7094, 0.6376, 0.5439], ["O", 0.5365, 0.8907, 0.1599], ["Al", 0.9664, 0.7925, 0.34], ["Al", 0.1447, 0.3195, 0.1237], ["O", 0.7317, 0.2205, 0.803], ["O", 0.1799, 0.7435, 0.8349], ["Si", 0.1446, 0.8788, 0.8072], ["O", 0.1993, 0.7987, 0.0875], ["Al", 0.698, 0.7754, 0.4804], ["O", 0.5478, 0.2827, 0.4273], ["Al", 0.6382, 0.1198, 0.889], ["Al", 0.1879, 0.9253, 0.368], ["Al", 0.4542, 0.4486, 0.7033], ["Al", 0.8254, 0.4849, 0.0074], ["O", 0.353, 0.007, 0.0304], ["O", 0.0836, 0.6208, 0.6544], ["O", 0.2402, 0.2936, 0.678], ["O", 0.7651, 0.6187, 0.9554], ["Al", 0.6821, 0.8688, 0.2589], ["Si", 0.7257, 0.5344, 0.6379], ["O", 0.267, 0.5847, 0.9295], ["Al", 0.6228, 0.6181, 0.8835], ["Al", 0.7505, 0.022, 0.6451], ["O", 0.9353, 0.3051, 0.6964]]}, "run_times": ["r²SCAN and HSE06 on the channel's crystal in our DFT code (8 atoms): 279 s on 16 vCPUs (AMD EPYC).", "melt and quench of the insulator on the channel with PET-MAD, 10 runs (269 atoms): 1,323 to 1,539 s each on 16 vCPUs (AMD EPYC).", "r²SCAN relaxation of the stack in our DFT code, 10 runs (269 atoms): 243 to 863 s each on 16 vCPUs (AMD EPYC, Intel Xeon).", "melt, quench and vibrations of the glass with PET-MAD, on its energy's gradient, 6 runs (117 atoms): 5,749 to 5,872 s each on 4 vCPUs (AMD EPYC).", "r²SCAN relaxation of the glass in our DFT code, 6 runs (117 atoms): 71 to 146 s each on 16 vCPUs (AMD EPYC).", "levels of the glass in our DFT code, once with HSE06 and twice with dielectric-dependent PBE0, 6 runs (117 atoms): 137 to 496 s each on 16 vCPUs (AMD EPYC, Intel Xeon)."]}